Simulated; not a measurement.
{"formula": "Ca3WO6", "space_group": "P2_1/c", "property": "point defect", "of": {"defect": "interstitial Ca"}, "method": {"name": "r²SCAN supercell at one k-point, searched from several starting structures in PBEsol, relaxed in VASP, given its energies by single points in our DFT code, corrected for its size, and set against HSE06's band edges, with VASP's changes of energy in a larger supercell of 200 atoms", "program": "VASP 6.6.1 for the supercells' structures, with our DFT code for their energies, our DFT code for the band edges and the permittivity, and pydefect 0.10.1 for the correction", "known_error": "This sort of defect wasn't checked systematically, but donors' levels deeper than 0.1 eV were 0.4 eV from measured ones on average, and anion vacancies' 0.6 eV; formation energies were 0.5 eV off for Schottky and Frenkel pairs, nearly all in halides, and a like calculation of neutral oxygen vacancies was 0.8 eV off; those tests had no larger supercell. All those tests but the oxygen vacancies' had VASP's energies for the supercells, and not our DFT code's. The cells weren't relaxed again in our DFT code, which would usually change the energies only slightly. A capture's relaxation and emission peak are more sensitive to that."}, "notes": ["Charges from +2 to 0 were calculated, in a supercell of 80 atoms whose images lie 11.1 Å apart. There, at one mean-value k-point, away from Γ, VASP relaxed 27 defect structures with PBEsol, and then, with r²SCAN, the best at each charge that the defect held. A relaxation stops, often at its first step in the second functional, once it is predicted to gain under 4 meV more in the first or 8 meV in the second, and that gain is counted. One that runs out of steps may have up to 50 meV left. The size correction (after Kumagai and Oba) uses a static permittivity of 19 to 33 by axis.", "Only its likeliest places were calculated, so a lower one may have been missed. Only the nearest neighbours are listed, so longer bonds may be left out. In such a compound of W, HSE06's gap may be too wide as well as too narrow, and the levels' depths err with it. The edges' error also passes into the formation energies of charged states, and of those with a shallow or localised carrier.", "The remaining notes are on the crystal's structure and ground state.", "A real form can lie above another if it is made at high pressure or temperature. DFT can also misrank two forms, as r²SCAN puts rutile above anatase, and hcp Co above bcc.", "In a wide-gap oxide of Ti, V, Nb, Ta, Mo or W, the gap in r²SCAN is typically 0 to 15% below the measured edge of absorption, by our tests."], "caution": "Some of these results are doubtful; see the notes after them.", "structure": {"cell": {"a": 5.527, "b": 5.814, "c": 9.693, "beta": 124.47}, "sites": [["Ca", "2a", 0, 0, 0], ["Ca", "4e", 0.2265, 0.0586, 0.7431], ["W", "2d", 0.5, 0, 0.5], ["O", "4e", 0.1658, 0.1755, 0.4496], ["O", "4e", 0.2609, 0.7251, 0.4279], ["O", "4e", 0.3912, 0.0545, 0.2753]], "relaxed_in": "r²SCAN", "starting_structure": "a measured one from the Crystallography Open Database"}, "values": {"host_band_gap_eV": 4.68, "stable_charges": [2, 1, 0], "further_charges_may_be_stable": true, "transition_levels": [{"charges": "+2/+1", "above_valence_band_eV": 3.71, "below_conduction_band_eV": 0.97, "kind": "electron localised at the defect"}, {"charges": "+1/0", "above_valence_band_eV": null, "below_conduction_band_eV": null}], "formation_energy_with_fermi_level_at_valence_band_top_eV": {"+2": -3.71, "+1": 0.0, "0": null}, "formation_energy_with_fermi_level_in_mid_gap_eV": 0.97, "growth_for_these_energies": {"favours_the_defect": "most", "chemical_potentials_from_elements_at_0_K_eV": {"Ca": -2.68}, "in_equilibrium_with": ["elemental W", "solid CaO from the Materials Project"]}, "opposite_growth": {"chemical_potentials_from_elements_at_0_K_eV": {"Ca": -5.57}, "in_equilibrium_with": ["O₂ gas at 1000 K and 1 bar", "solid CaWO₄ from the Materials Project"], "adds_to_formation_energy_eV": 2.89}, "unpaired_electrons": {"+2": 0, "+1": 1}}, "ground_state": {"method": "r²SCAN", "program": "our DFT code", "energy_above_hull_meV_per_atom": 8, "magnetic_order": "none"}, "notes_on_the_results": {"notes": ["Aligned by the mean electrostatic potential, HSE06's valence-band top lies 0.73 eV below r²SCAN's, and its conduction-band bottom 0.42 eV above r²SCAN's, whose gap is 3.53 eV with the supercell's settings. These values leave out spin–orbit coupling, which narrows the ground state's gap by 0.07 eV. Unless it is said below, a deep level stays put while those edges move, so its depth changes by that edge's shift.", "The formation energies and levels are from single points in our DFT code with r²SCAN, at the same k-point, on the structures that VASP relaxed: the perfect cell's and the defect's at charges of +2, +1 and 0, and also as the trapped electron distorts it. The elements' energies are our DFT code's too, as the chemical potentials are. The structures, the spins, the orbitals that decide which states count, the band masses, the changes in the larger supercell and the relaxation that follows a capture are VASP's. So are r²SCAN's own gap and band edges above, and the energy by which the perfect crystal traps a carrier, which therefore compares only roughly with the energies here.", "With r²SCAN, VASP also relaxed the states that are stable or nearly so in a larger supercell, of 200 atoms whose images lie 14.8 Å apart, and corrected them likewise. That changed their energies by −0.39 eV at +2, −0.29 eV at +1 with the electron trapped and −0.35 eV at +1 with the electron trapped in another way. The results include those changes, while the structures, the relaxation that follows a capture and any other state's energy are the first cell's. Counting from the valence-band top, the first cell alone gave (+2/+1) at 3.61 eV; (+1/0) not settled. A still larger cell might move (+2/+1) and the formation energy by up to as much again, either way.", "At the level (+2/+1) the electron is localised on a single W (one with 6 O neighbours). Its energy is taken from the orbital that it fills, in the distorted cell with that orbital empty, since r²SCAN would spread it out, and moves with the conduction-band bottom from r²SCAN to HSE06. The level (+1/0) isn't given: a further electron may well be held like the one before it, but this method can't show how deeply. It isn't known whether the defect can turn negative.", "At a charge of +2, it has 5 O at 2.13 to 2.37 Å, and one Ca atom has moved 1.2 Å away from it. At a charge of +1 the defect has the localised electron. 72% of its orbital is on one W, with 13% in all on two O nearby. The W's 6 bonds to O, of 1.88 to 2.02 Å, lengthen by between 0.00 and 0.12 Å.", "From its element at 0 K, whatever else that would form, it costs 2.68 eV less.", "No figures are given for its capture of a hole at a charge of +1, since the larger supercell changed the energies of the two charges, but the atoms' relaxation between them was calculated only in the smaller one.", "These further numbers aren't settled. A state at a charge of 0 isn't counted, since this method can't put a further, loosely held electron on the same footing as the trapped first one. If it is counted, then by r²SCAN's own states, at +2, +1 and 0, without the trapped one, (+1/0) lies 0.50 eV inside the conduction band. A carrier in a wide orbital is counted from its band edge there, and moves with it from r²SCAN to HSE06. The energy of so spread an electron depends on the cell. At its one k-point, the perfect crystal's lowest empty level lies 0.14 eV above the conduction-band bottom.", "By this method an electron also traps itself in the perfect crystal, by 0.46 eV, so no more than the rest of its depth binds it to the defect.", "These numbers aren't settled, and are only for information. With the Fermi level at the valence-band top, the formation energy came out at 4.65 eV or less at a charge of 0. A bound isn't a run's energy, but that of the next charge with a weakly bound carrier added.", "O₂ is taken as no richer than at 1000 K and 1 bar, and all else is at 0 K. With the Fermi level less than 1.85 eV above the valence-band top its energy is below zero, so it would form until it had pushed the Fermi level back.", "The remaining notes are on the crystal's structure and ground state.", "The crystal lies 8 meV per atom above another structure of this formula, one from the Materials Project in space group R-3."]}, "run_times": {"this_property": ["Our DFT code, r²SCAN single point (20 atoms, 36 k-points): 11 s on 4 vCPUs (Intel Xeon Platinum 8488C).", "Our DFT code, HSE06 single point with band energies (20 atoms, 24 k-points, bands at 6 k-points): 92 s on 16 vCPUs (Intel Xeon).", "Our DFT code, r²SCAN single point with band energies (20 atoms, 72 k-points, bands at 4 k-points): 17 s on 4 vCPUs (Intel Xeon).", "Our DFT code, r²SCAN DFPT Γ-point phonons, permittivity and Born charges with their ground state (20 atoms, 36 k-points, further k-points of its own for the field's response): 55 s on 16 vCPUs (AMD EPYC).", "pydefect, finite-size charge corrections, 29 runs: 1 to 3 s each on 4 vCPUs, summing to 65 s.", "Our DFT code, r²SCAN single point, 5 runs (1 k-point): from 25 s (80 atoms) to 63 s (81 atoms, spin-polarised, charged cell) on 4 vCPUs (Intel Xeon), summing to 3.1 min.", "Our DFT code, r²SCAN single point with band energies (20 atoms, 72 k-points, bands at 14 k-points): 15 s on 4 vCPUs (Intel Xeon).", "Its runs, timed or not, include those on the perfect crystal, and any on an element, but not those behind its hull of competing phases."]}}